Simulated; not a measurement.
{"formula": "Zn2Ti3O8", "space_group": "P6_3mc", "property": "infrared spectrum", "method": {"name": "r²SCAN, from the harmonic vibrations at Γ and the Born charges", "program": "dft", "known_error": "In our tests of r²SCAN on 200 measured infrared and Raman lines of 41 crystals, half of the frequencies were within 1.6% and nine in ten within 7%, soft ones worst, but no intensity was compared with a measurement."}, "notes": ["By symmetry, the optical modes are 13E2, seen in Raman spectra alone; 9A1 + 12E1, seen in both Raman and infrared spectra; and 3A2 + 10B1 + 3B2, seen in neither.", "Only a few kinds of bond are examined in naming a mode's motion, so it may also stretch others.", "The lines are at their harmonic, transverse frequencies, and a negative one is imaginary. Stability away from Γ wasn't calculated. Intensities are areas, averaged over directions and for a mole of the formula as it's written. A relative one has the largest as 100, and is null where symmetry forbids the line. Brackets give the direction of the field that is absorbed. Only the main shares of the kinetic energy are given.", "The remaining notes are on the crystal's structure and ground state.", "The gap in r²SCAN is typically 20 to 30% too narrow, by our tests."], "caution": "Some of these results are doubtful; see the notes after them.", "values": {"infrared_active_lines": 21, "strongest_line_cm-1": null, "as_calculated_for_the_unstable_structure": {"strongest_line_cm-1": 232, "its_intensity_km_per_mol": 9782, "total_intensity_km_per_mol": 16926, "highest_polar_longitudinal_frequency_cm-1": 737, "lines": [{"frequency_cm-1": -65, "symmetry": "B2", "relative_intensity": null, "raman_active": false, "kinetic_energy": "Ti 98%"}, {"frequency_cm-1": -64, "symmetry": "A2", "relative_intensity": null, "raman_active": false, "kinetic_energy": "Ti 98%"}, {"frequency_cm-1": 72, "symmetry": "E2", "relative_intensity": null, "raman_active": true, "kinetic_energy": "Ti 50%, O 27%, Zn 23%"}, {"frequency_cm-1": 94, "symmetry": "E1 (⊥ c)", "relative_intensity": 6, "raman_active": true, "kinetic_energy": "Ti 89%"}, {"frequency_cm-1": 99, "symmetry": "E2", "relative_intensity": null, "raman_active": true, "kinetic_energy": "Ti 85%"}, {"frequency_cm-1": 138, "symmetry": "E2", "relative_intensity": null, "raman_active": true, "kinetic_energy": "Zn 78%"}, {"frequency_cm-1": 146, "symmetry": "B1", "relative_intensity": null, "raman_active": false, "kinetic_energy": "Zn 72%, Ti 16%"}, {"frequency_cm-1": 155, "symmetry": "E1 (⊥ c)", "relative_intensity": 11, "raman_active": true, "kinetic_energy": "Ti 50%, Zn 46%"}, {"frequency_cm-1": 165, "symmetry": "A1 (∥ c)", "relative_intensity": 0, "raman_active": true, "kinetic_energy": "Zn 95%"}, {"frequency_cm-1": 168, "symmetry": "E2", "relative_intensity": null, "raman_active": true, "kinetic_energy": "Zn 51%, Ti 44%"}, {"frequency_cm-1": 178, "symmetry": "E1 (⊥ c)", "relative_intensity": 2, "raman_active": true, "kinetic_energy": "Zn 77%"}, {"frequency_cm-1": 194, "symmetry": "B1", "relative_intensity": null, "raman_active": false, "kinetic_energy": "Ti 42%, O 31%, Zn 28%"}, {"frequency_cm-1": 205, "symmetry": "A1 (∥ c)", "relative_intensity": 6, "raman_active": true, "kinetic_energy": "Zn 64%, O 28%", "motion": "stretches Zn–O"}, {"frequency_cm-1": 217, "symmetry": "B1", "relative_intensity": null, "raman_active": false, "kinetic_energy": "Zn 94%"}, {"frequency_cm-1": 226, "symmetry": "E2", "relative_intensity": null, "raman_active": true, "kinetic_energy": "O 81%", "motion": "stretches Ti–O"}, {"frequency_cm-1": 232, "symmetry": "E1 (⊥ c)", "relative_intensity": 100, "raman_active": true, "kinetic_energy": "O 71%, Zn 16%", "motion": "stretches Ti–O"}, {"frequency_cm-1": 278, "symmetry": "E2", "relative_intensity": null, "raman_active": true, "kinetic_energy": "O 80%", "motion": "stretches Ti–O"}, {"frequency_cm-1": 284, "symmetry": "E1 (⊥ c)", "relative_intensity": 6, "raman_active": true, "kinetic_energy": "O 86%"}, {"frequency_cm-1": 292, "symmetry": "E1 (⊥ c)", "relative_intensity": 6, "raman_active": true, "kinetic_energy": "O 88%"}, {"frequency_cm-1": 304, "symmetry": "A2", "relative_intensity": null, "raman_active": false, "kinetic_energy": "O 100%", "motion": "stretches Ti–O"}, {"frequency_cm-1": 319, "symmetry": "B2", "relative_intensity": null, "raman_active": false, "kinetic_energy": "O 100%", "motion": "stretches Ti–O"}, {"frequency_cm-1": 328, "symmetry": "E2", "relative_intensity": null, "raman_active": true, "kinetic_energy": "O 82%", "motion": "stretches Zn–O"}, {"frequency_cm-1": 355, "symmetry": "B1", "relative_intensity": null, "raman_active": false, "kinetic_energy": "O 88%"}, {"frequency_cm-1": 365, "symmetry": "A1 (∥ c)", "relative_intensity": 0, "raman_active": true, "kinetic_energy": "O 76%, Ti 19%"}, {"frequency_cm-1": 395, "symmetry": "E2", "relative_intensity": null, "raman_active": true, "kinetic_energy": "O 69%, Ti 24%"}, {"frequency_cm-1": 396, "symmetry": "B2", "relative_intensity": null, "raman_active": false, "kinetic_energy": "O 98%", "motion": "stretches Ti–O"}, {"frequency_cm-1": 402, "symmetry": "E1 (⊥ c)", "relative_intensity": 2, "raman_active": true, "kinetic_energy": "O 48%, Ti 48%"}, {"frequency_cm-1": 406, "symmetry": "A2", "relative_intensity": null, "raman_active": false, "kinetic_energy": "O 98%", "motion": "stretches Ti–O"}, {"frequency_cm-1": 428, "symmetry": "E1 (⊥ c)", "relative_intensity": 2, "raman_active": true, "kinetic_energy": "O 95%", "motion": "stretches Ti–O"}, {"frequency_cm-1": 439, "symmetry": "E2", "relative_intensity": null, "raman_active": true, "kinetic_energy": "O 99%", "motion": "stretches Ti–O"}, {"frequency_cm-1": 448, "symmetry": "A1 (∥ c)", "relative_intensity": 8, "raman_active": true, "kinetic_energy": "O 89%"}, {"frequency_cm-1": 475, "symmetry": "B1", "relative_intensity": null, "raman_active": false, "kinetic_energy": "O 85%"}, {"frequency_cm-1": 479, "symmetry": "E2", "relative_intensity": null, "raman_active": true, "kinetic_energy": "O 82%, Ti 15%"}, {"frequency_cm-1": 482, "symmetry": "E1 (⊥ c)", "relative_intensity": 0, "raman_active": true, "kinetic_energy": "O 90%"}, {"frequency_cm-1": 508, "symmetry": "E1 (⊥ c)", "relative_intensity": 0, "raman_active": true, "kinetic_energy": "O 95%", "motion": "stretches Zn–O and Ti–O"}, {"frequency_cm-1": 515, "symmetry": "A1 (∥ c)", "relative_intensity": 6, "raman_active": true, "kinetic_energy": "Ti 52%, O 46%"}, {"frequency_cm-1": 518, "symmetry": "E2", "relative_intensity": null, "raman_active": true, "kinetic_energy": "O 96%", "motion": "stretches Zn–O and Ti–O"}, {"frequency_cm-1": 527, "symmetry": "A1 (∥ c)", "relative_intensity": 0, "raman_active": true, "kinetic_energy": "O 88%", "motion": "stretches Zn–O"}, {"frequency_cm-1": 550, "symmetry": "B1", "relative_intensity": null, "raman_active": false, "kinetic_energy": "Ti 59%, O 41%"}, {"frequency_cm-1": 574, "symmetry": "B1", "relative_intensity": null, "raman_active": false, "kinetic_energy": "O 93%", "motion": "stretches Zn–O"}, {"frequency_cm-1": 581, "symmetry": "E2", "relative_intensity": null, "raman_active": true, "kinetic_energy": "O 70%, Ti 29%", "motion": "stretches Ti–O"}, {"frequency_cm-1": 583, "symmetry": "E1 (⊥ c)", "relative_intensity": 9, "raman_active": true, "kinetic_energy": "O 78%, Ti 22%", "motion": "stretches Ti–O"}, {"frequency_cm-1": 595, "symmetry": "A1 (∥ c)", "relative_intensity": 4, "raman_active": true, "kinetic_energy": "Ti 52%, O 48%", "motion": "stretches Ti–O"}, {"frequency_cm-1": 602, "symmetry": "B1", "relative_intensity": null, "raman_active": false, "kinetic_energy": "O 76%, Ti 24%", "motion": "stretches Ti–O"}, {"frequency_cm-1": 653, "symmetry": "A1 (∥ c)", "relative_intensity": 2, "raman_active": true, "kinetic_energy": "O 89%", "motion": "stretches Ti–O and Zn–O"}, {"frequency_cm-1": 664, "symmetry": "E1 (⊥ c)", "relative_intensity": 0, "raman_active": true, "kinetic_energy": "O 99%", "motion": "stretches Ti–O"}, {"frequency_cm-1": 666, "symmetry": "E2", "relative_intensity": null, "raman_active": true, "kinetic_energy": "O 97%", "motion": "stretches Ti–O"}, {"frequency_cm-1": 681, "symmetry": "B1", "relative_intensity": null, "raman_active": false, "kinetic_energy": "O 89%", "motion": "stretches Ti–O and Zn–O"}, {"frequency_cm-1": 701, "symmetry": "A1 (∥ c)", "relative_intensity": 0, "raman_active": true, "kinetic_energy": "O 99%", "motion": "stretches Zn–O and Ti–O"}, {"frequency_cm-1": 729, "symmetry": "B1", "relative_intensity": null, "raman_active": false, "kinetic_energy": "O 81%, Ti 18%", "motion": "stretches Ti–O and Zn–O"}]}}, "structure": {"cell": {"a": 5.916, "c": 9.337}, "sites": [["Zn", "2b", "1/3", "2/3", 0], ["Zn", "2b", "1/3", "2/3", 0.388], ["Ti", "6c", 0.1624, 0.8376, 0.6741], ["O", "2a", 0, 0, 0.0665], ["O", "2b", "1/3", "2/3", 0.7851], ["O", "6c", 0.1622, 0.8378, 0.2737], ["O", "6c", 0.4824, 0.5176, 0.5518]], "relaxed_in": "r²SCAN", "starting_structure": "a calculated one from the Materials Project"}, "ground_state": {"method": "r²SCAN", "program": "dft", "energy_above_hull_meV_per_atom": 42, "magnetic_order": "none"}, "notes_on_the_results": {"notes": ["No line or strength counts as a value, since the structure is unstable.", "The Born charges, as means over directions and each element's atoms, are 2.52 for Zn, 5.18 for Ti and −2.57 for O. A line's dipole needn't follow from the mean Born charges, since their principal values run from 2.31 to 3.31 for Zn, from 2.80 to 7.20 for Ti and from −3.77 to −1.07 for O.", "An imaginary frequency means that in r²SCAN the crystal would distort along that vibration. Moving the atoms along the vibration at 65i cm⁻¹ would lower the space group to P31c.", "The remaining notes are on the crystal's structure and ground state.", "The crystal lies 42 meV per atom above another structure of this formula, one from the Materials Project in space group P4_332."]}, "run_times": {"this_property": ["r²SCAN DFPT Γ-point phonons, permittivity and Born charges with their ground state (26 atoms, 75 k-points, further k-points of its own for the field's response): 7 s on one H100 GPU."]}}